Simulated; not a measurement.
{"formula": "Ni8Pt2Si", "space_group": "C2/m", "property": "magnetic ground state among collinear orders", "method": {"name": "r²SCAN", "program": "dft", "known_error": "On metals of V to Ni other than oxides and halides in our tests, it told rightly whether a magnet has a net moment or is an antiferromagnet in 82 of 96, made strong magnets' net moments 14% too large on average, and gave moments to 13 of 22 that have no magnetic order. Its competing phases and elements may have used any of our builds. Put on one zero, their energies agreed within 0.13 meV per atom in nine of ten, but about one magnetic run in fifty ended in another state."}, "notes": ["The moments are spins alone, and a site's is that within a sphere whose radius is about 0.4 of its atom's shortest bond.", "A label such as Ni1 counts that element's sites, in the structure's order.", "The values with spin–orbit coupling rest on a further run, with no atom moved and the spins started along c. All the others leave it out.", "Moments that are too large can reverse the polarisation's sign, as they do in iron.", "In our tests r²SCAN made most magnetic metals' net moments too large, a few by over half. A weak moment can be several times too large, and even a large one may not be real."], "caution": "Some of these results are doubtful; see the notes after them.", "structure": {"cell": {"a": 12.837, "b": 3.609, "c": 5.668, "beta": 106.2}, "sites": [["Ni", "4i", 0.0848, 0, 0.437], ["Ni", "4i", 0.1721, 0, 0.9094], ["Ni", "4i", 0.3697, 0, 0.8303], ["Ni", "4i", 0.4595, 0, 0.2707], ["Pt", "4i", 0.2786, 0, 0.3544], ["Si", "2a", 0, 0, 0]], "relaxed_in": "r²SCAN", "starting_structure": "a calculated one from the Alexandria database"}, "values": {"magnetic_order": "ferromagnetic", "kind_of_order_is_decided_in_this_method": true, "net_moment_μB_per_formula_unit": 4.61, "magnetisation_T": 0.43, "site_moments_μB": {"Ni1": 0.6, "Ni2": 0.59, "Ni3": 0.5, "Ni4": 0.6, "Pt": 0.25}, "spin_polarisation_at_fermi_level_percent": -59, "with_spin_orbit": {"sizes_of_spin_moments_μB": {"Ni": {"from": 0.5, "to": 0.6}, "Pt": 0.24}, "net_spin_moment_μB_per_formula_unit": 4.57}, "without_it_on_the_same_k_points": {"sizes_of_spin_moments_μB": {"Ni": {"from": 0.51, "to": 0.61}, "Pt": 0.25}, "net_spin_moment_μB_per_formula_unit": 4.7}, "list_of_orders": [{"order": "parallel spins", "energy_meV_per_magnetic_atom": 0}, {"order": "spins opposed in none of the Ni3–Ni4 pairs at 2.42 Å, none at 2.44 Å, none of the Ni1–Ni1 pairs at 2.47 Å, all of the Ni2–Ni2 pairs at 2.67 Å and none of the Ni1–Ni2 pairs at 3.48 Å (0.1 μB on Pt)", "energy_meV_per_magnetic_atom": 13.8}, {"order": "spins opposed in none of the Ni3–Ni4 pairs at 2.42 Å, all at 2.44 Å, none of the Ni1–Ni1 pairs at 2.47 Å, all of the Ni2–Ni2 pairs at 2.67 Å and all of the Ni1–Ni2 pairs at 3.48 Å (0.2 to 0.6 μB on Ni)", "energy_meV_per_magnetic_atom": 19.5}, {"order": "spins opposed in all of the Ni3–Ni4 pairs at 2.42 Å, none at 2.44 Å and none of the Ni2–Ni2 pairs at 2.67 Å (0.5 μB on only 3/4 of the Ni and 0.1 μB on Pt)", "energy_meV_per_magnetic_atom": 29}]}, "ground_state": {"method": "r²SCAN", "program": "dft", "energy_above_hull_meV_per_atom": 45}, "notes_on_the_results": {"notes": ["By their coarse meshes of k-points, the list's energies can be several meV off.", "The polarisation is averaged over about 0.1 eV, and is negative since it favours the minority spin.", "This is the lowest state found from 48 collinear starts. The list's distances and energies, per Ni, are from rougher runs with fewer k-points, on the structure relaxed from parallel spins. With the two compared states relaxed and with the full k-points, the best other state lies 13.2 meV per Ni higher. The list leaves out further states, from +20 up."]}}